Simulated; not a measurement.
{"material": "amorphous SiO₂/largely crystalline HfO₂ with an oxide layer of 50% Ag and 50% Y, at 10.9×10¹⁴ cations/cm²", "family": "thinner and thicker dipole layers between amorphous silica and largely crystalline hafnia", "design": {"dopant": "Ag", "codopant": "Y", "share": 50, "cations": 12}, "added_cations_1e14_per_cm2": {"Ag": 5.44, "Y": 5.44}, "method": "Learned potentials made this structure. NEP89 quenched the two films, and PET-MAD relaxed them, and then, with every mass set to 25 u, melted the middle of the stack at 5000 K, held it at 3200 K for 4.5 ps, cooled it to 1400 K in 9 ps and then to 100 K, and relaxed it. r²SCAN at 500 eV (PAW, Γ point, dipole correction) then relaxed it for up to 12 steps, towards 0.12 eV/Å. Atoms tagged 0 stayed where the potentials put them, and those tagged 2 moved as one body. The undoped stacks' and crystalline oxides' values were calculated beforehand in the DFT code, with the same PAW files. A threshold shift is the vacuum step of a blank, which is the same stack with a layer of HfO₂, less this stack's. The blank's layer has as many cations as this one. What HSE06 adds to the blank is taken from a blank with eight. No cell was tested for whether bonds still join the silica to the hafnia.", "check_against_measurements": "At this dose the method failed its check. With La, Al and Y, mean shifts from the blank were 0.37 V off, where predicting no shift gives 0.29, though the three came out in the measured order. From the stack with no layer, which wasn't the check's zero, they were 0.20 V off. The measured values were interpolated or scaled from other doses, and the other elements and quantities are unchecked at this one. No measured shift was compared for Ag. Measured with Y alone, in other stacks: −0.14 V for 0.1 nm of its oxide, and −0.22 V for 0.7 nm (Zheng et al., IEEE Transactions on Electron Devices, 2022).", "limits": "There is no silicon channel, gate metal or fixed charge, and the layer was put at the interface by hand. The potentials have no explicit long-range electrostatics. PET-MAD's energies favour large dipoles more than r²SCAN's do, so it probably exaggerates differences between layers. The slab's free faces can set its gap. The melt's height is fixed by an assumed volume for each oxide, which the added thickness mostly repeats.", "note": "This is one small glass. Its step scatters from glass to glass by 0.6 to 1.2 V, depending on the layer, so only the mean of many is a prediction. A state's shares are as the DFT code divides it among the atoms, and another division would give other shares.", "zero_of_the_shifts": "The blank only adds HfO₂ to HfO₂, which should shift nothing, yet its vacuum step lies 0.41 ± 0.05 V from that of the stack with no layer, for an unknown cause. So the zero of these shifts is unsure by about that much, and those from the blank were mostly more negative than the measured ones.", "threshold_shift_of_all_cells_V": {"mean": -1.019, "standard_error": 0.088, "cells": 117, "mean_from_the_stack_with_no_layer": -0.579}, "r2SCAN": {"vacuum_step_hafnia_less_silica_eV": -1.834, "slab_gap_eV": 2.854, "highest_filled_state_shares": {"Si": 0.01, "O": 0.43, "Hf": 0.01, "Y": 0.01, "Ag": 0.54}, "lowest_empty_state_shares": {"Si": 0.02, "O": 0.47, "Hf": 0.08, "Y": 0.05, "Ag": 0.38}, "threshold_shift_V": -0.101, "largest_force_left_eV_per_angstrom": 0.105, "dopants": {"Ag": {"effective_coordination_number": 2.58, "oxygen_bond_angstrom": 2.227, "share_of_its_oxygens_on_Si": 0.6, "share_of_its_oxygens_on_Hf": 0.27}, "Y": {"effective_coordination_number": 4.92, "oxygen_bond_angstrom": 2.252, "share_of_its_oxygens_on_Si": 0.52, "share_of_its_oxygens_on_Hf": 0.39}}, "Si_O_Si_bridges": 42, "oxygens_on_one_Si": 12, "O_O_bonds": 0}, "structure_from_the_learned_potentials": {"cell_angstrom": [10.5, 10.5, 30.0], "elements": "Si O Si Si Si O O Si O O Si O O O O O Si O Si O O O O Si O Si Si O O O O Si O O O Si Si Si O O O Si Si Si Si O Si O O O O O O Si O O Si O O O O O O O O O Si O O Si O O Hf Hf O O O O Hf O Hf O O O O O O O Hf O O O O Hf Hf O O O Hf Hf O O Hf Hf O O O Hf O O O O O O O Hf Hf O Hf O O O O O O O O Hf O Hf O Hf Hf O O Hf O Hf O Hf O Hf Hf O O O Y O Ag O Y O Y Ag Y Ag O O Ag Ag O O O O Y O Y Ag", "tags": "000101000001100001110101011000110100001110110110101011000011010011101011212221211122111211212222122122212211221122212211112211121211211221221111111111111111111111111111", "positions_angstrom": [[4.517, 4.554, 6.189], [3.075, 4.313, 6.883], [4.161, 9.939, 6.207], [7.539, 6.358, 14.318], [8.043, 7.101, 6.272], [4.541, 0.776, 10.156], [4.951, 3.144, 5.533], [3.866, 0.668, 8.687], [1.1, 3.578, 8.55], [8.564, 9.489, 8.638], [5.426, 1.963, 6.55], [0.894, 9.53, 15.54], [9.161, 6.792, 14.381], [9.339, 2.092, 8.278], [1.422, 2.11, 6.442], [8.844, 5.83, 5.676], [1.598, 0.598, 7.023], [7.922, 8.617, 10.994], [1.522, 2.095, 13.348], [7.131, 4.802, 14.195], [9.036, 8.365, 6.334], [3.042, 7.005, 10.949], [6.899, 2.22, 7.116], [10.347, 5.925, 13.62], [2.257, 0.732, 8.501], [6.741, 8.379, 12.146], [8.386, 9.972, 10.192], [7.51, 6.721, 7.77], [4.508, 1.939, 7.904], [8.569, 0.456, 6.381], [1.238, 8.875, 11.604], [0.433, 10.202, 11.968], [5.689, 4.797, 7.296], [4.846, 5.483, 12.04], [2.621, 10.382, 5.987], [6.006, 6.187, 8.069], [9.541, 4.578, 6.391], [8.461, 1.982, 6.896], [5.865, 1.732, 12.352], [5.515, 6.189, 9.621], [7.208, 0.551, 10.37], [9.264, 9.726, 7.171], [4.632, 6.682, 10.966], [1.457, 7.256, 11.346], [1.624, 3.633, 6.997], [0.792, 1.566, 14.72], [10.473, 0.14, 14.904], [5.227, 0.574, 5.735], [6.74, 9.551, 13.198], [0.638, 4.596, 6.132], [8.455, 2.73, 12.571], [5.017, 7.252, 7.348], [1.57, 0.848, 12.283], [5.915, 1.536, 10.71], [9.304, 4.631, 8.025], [4.519, 5.859, 5.198], [5.155, 7.275, 5.721], [0.322, 10.137, 7.215], [7.053, 6.987, 12.909], [5.341, 8.092, 11.379], [6.736, 7.377, 5.337], [0.565, 6.622, 10.235], [4.384, 8.617, 5.3], [4.37, 9.854, 7.846], [9.803, 0.019, 10.812], [9.674, 3.566, 10.435], [9.688, 3.597, 12.043], [8.979, 3.137, 5.875], [1.102, 6.675, 12.903], [10.008, 3.449, 8.91], [3.713, 3.402, 17.207], [9.479, 5.145, 12.47], [3.707, 2.841, 23.281], [2.029, 6.307, 20.643], [8.95, 1.43, 22.796], [3.709, 1.469, 24.756], [1.96, 3.959, 22.979], [1.566, 10.05, 19.701], [0.208, 2.844, 23.277], [7.181, 5.342, 20.809], [5.519, 1.434, 20.719], [1.988, 2.436, 19.125], [5.456, 1.43, 22.795], [3.705, 6.729, 24.727], [0.199, 2.222, 21.025], [0.253, 5.184, 20.866], [0.093, 7.473, 17.404], [1.962, 9.216, 22.967], [5.446, 6.516, 20.619], [7.255, 2.646, 21.134], [7.208, 4.289, 24.8], [9.052, 0.577, 15.558], [3.704, 4.287, 24.802], [0.211, 8.099, 23.248], [5.456, 5.437, 24.365], [8.956, 3.956, 22.985], [7.043, 0.106, 20.743], [3.714, 9.525, 24.786], [8.96, 0.174, 24.373], [0.134, 8.601, 19.129], [5.456, 3.957, 22.989], [0.21, 4.289, 24.794], [7.21, 8.095, 23.252], [3.781, 3.855, 19.195], [0.207, 6.729, 24.719], [5.453, 6.684, 22.773], [3.746, 2.614, 21.08], [8.948, 6.341, 20.686], [5.465, 9.214, 22.97], [1.96, 6.689, 22.769], [2.094, 7.61, 19.007], [5.627, 2.53, 19.068], [7.205, 1.471, 24.757], [0.212, 9.526, 24.786], [0.21, 1.47, 24.747], [8.838, 1.269, 20.66], [3.712, 8.096, 23.249], [7.205, 6.729, 24.728], [7.19, 3.988, 19.212], [5.448, 8.113, 19.247], [2.034, 4.943, 19.07], [2.777, 2.902, 13.961], [8.952, 6.685, 22.77], [7.214, 9.526, 24.791], [7.208, 7.841, 21.174], [5.439, 5.142, 18.986], [0.189, 7.761, 20.976], [1.959, 5.437, 24.358], [6.898, 10.34, 17.915], [7.205, 2.843, 23.282], [7.536, 3.945, 17.232], [7.313, 9.085, 19.433], [8.957, 5.437, 24.36], [3.647, 7.829, 21.118], [3.976, 0.174, 20.374], [5.463, 0.175, 24.374], [1.964, 1.432, 22.794], [0.299, 3.781, 19.267], [8.96, 9.214, 22.968], [1.963, 0.175, 24.371], [9.046, 5.05, 19.056], [2.101, 1.23, 20.641], [3.548, 9.018, 19.304], [8.834, 2.423, 19.047], [6.5, 1.646, 15.27], [9.297, 10.119, 19.58], [9.298, 5.642, 16.774], [0.238, 4.01, 17.301], [4.623, 2.134, 14.583], [0.283, 5.063, 14.908], [6.429, 3.934, 12.209], [0.638, 3.202, 12.585], [2.021, 4.092, 15.915], [9.079, 6.829, 9.608], [2.028, 7.938, 16.451], [5.576, 4.455, 16.006], [7.126, 6.795, 15.822], [2.889, 6.081, 15.749], [6.882, 8.74, 16.526], [3.891, 5.815, 13.933], [3.424, 9.44, 17.381], [3.775, 5.302, 20.851], [8.724, 7.65, 19.126], [6.199, 3.036, 10.237], [7.742, 1.65, 16.976], [9.996, 10.225, 13.342], [7.64, 0.898, 13.602], [3.68, 1.132, 17.099]]}, "structure_after_r2SCAN": {"cell_angstrom": [10.5, 10.5, 30.0], "elements": "Si O Si Si Si O O Si O O Si O O O O O Si O Si O O O O Si O Si Si O O O O Si O O O Si Si Si O O O Si Si Si Si O Si O O O O O O Si O O Si O O O O O O O O O Si O O Si O O Hf Hf O O O O Hf O Hf O O O O O O O Hf O O O O Hf Hf O O O Hf Hf O O Hf Hf O O O Hf O O O O O O O Hf Hf O Hf O O O O O O O O Hf O Hf O Hf Hf O O Hf O Hf O Hf O Hf Hf O O O Y O Ag O Y O Y Ag Y Ag O O Ag Ag O O O O Y O Y Ag", "tags": "000101000001100001110101011000110100001110110110101011000011010011101011212221211122111211212222122122212211221122212211112211121211211221221111111111111111111111111111", "positions_angstrom": [[4.517, 4.554, 6.189], [3.075, 4.313, 6.883], [4.161, 9.939, 6.207], [7.724, 6.138, 14.297], [8.043, 7.101, 6.272], [4.566, 0.734, 10.151], [4.951, 3.144, 5.533], [3.866, 0.668, 8.687], [1.1, 3.578, 8.55], [8.564, 9.489, 8.638], [5.426, 1.963, 6.55], [1.082, 9.353, 15.503], [9.346, 6.56, 14.392], [9.339, 2.092, 8.278], [1.422, 2.11, 6.442], [8.844, 5.83, 5.676], [1.598, 0.598, 7.023], [7.966, 8.458, 10.981], [1.62, 1.848, 13.223], [7.37, 4.569, 14.163], [9.036, 8.365, 6.334], [3.121, 6.805, 10.945], [6.899, 2.22, 7.116], [10.516, 5.704, 13.606], [2.257, 0.732, 8.501], [6.842, 8.167, 12.173], [8.411, 9.836, 10.213], [7.51, 6.721, 7.77], [4.508, 1.939, 7.904], [8.569, 0.456, 6.381], [1.266, 8.634, 11.47], [0.503, 9.961, 11.899], [5.689, 4.797, 7.296], [4.988, 5.281, 11.99], [2.621, 10.382, 5.987], [6.006, 6.187, 8.069], [9.541, 4.578, 6.391], [8.461, 1.982, 6.896], [5.956, 1.629, 12.353], [5.568, 6.129, 9.617], [7.231, 0.391, 10.461], [9.264, 9.726, 7.171], [4.707, 6.52, 10.981], [1.53, 7.019, 11.307], [1.624, 3.633, 6.997], [0.832, 1.351, 14.57], [10.6, -0.11, 14.83], [5.227, 0.574, 5.735], [6.842, 9.313, 13.253], [0.638, 4.596, 6.132], [8.613, 2.507, 12.577], [5.017, 7.252, 7.348], [1.662, 0.58, 12.188], [5.964, 1.428, 10.715], [9.304, 4.631, 8.025], [4.519, 5.859, 5.198], [5.155, 7.275, 5.721], [0.322, 10.137, 7.215], [7.24, 6.763, 12.879], [5.403, 7.903, 11.48], [6.736, 7.377, 5.337], [0.63, 6.311, 10.244], [4.384, 8.617, 5.3], [4.37, 9.854, 7.846], [9.846, -0.147, 10.802], [9.62, 3.505, 10.422], [9.809, 3.399, 12.012], [8.979, 3.137, 5.875], [1.237, 6.497, 12.887], [10.008, 3.449, 8.91], [3.989, 3.087, 17.063], [9.63, 4.932, 12.487], [4.027, 2.44, 23.1], [2.331, 5.939, 20.459], [9.27, 1.029, 22.615], [4.029, 1.067, 24.575], [2.279, 3.558, 22.798], [1.876, 9.667, 19.535], [0.528, 2.443, 23.096], [7.49, 4.978, 20.669], [5.841, 1.032, 20.521], [2.298, 2.047, 18.947], [5.775, 1.029, 22.614], [4.024, 6.327, 24.546], [0.514, 1.836, 20.85], [0.564, 4.81, 20.717], [0.391, 7.133, 17.232], [2.282, 8.814, 22.786], [5.748, 6.137, 20.444], [7.562, 2.267, 20.962], [7.527, 3.888, 24.619], [9.171, 0.278, 15.491], [4.024, 3.885, 24.62], [0.53, 7.698, 23.066], [5.775, 5.036, 24.184], [9.276, 3.555, 22.804], [7.368, -0.281, 20.615], [4.033, 9.124, 24.604], [9.28, -0.227, 24.192], [0.433, 8.243, 18.944], [5.775, 3.555, 22.808], [0.529, 3.888, 24.613], [7.53, 7.694, 23.071], [4.09, 3.486, 19.038], [0.526, 6.327, 24.538], [5.773, 6.282, 22.592], [4.077, 2.223, 20.902], [9.259, 5.984, 20.513], [5.784, 8.812, 22.789], [2.279, 6.287, 22.588], [2.395, 7.239, 18.824], [5.96, 2.152, 18.88], [7.524, 1.07, 24.576], [0.531, 9.125, 24.604], [0.529, 1.069, 24.566], [9.146, 0.886, 20.478], [4.031, 7.695, 23.068], [7.524, 6.328, 24.547], [7.5, 3.635, 19.087], [5.757, 7.724, 19.084], [2.335, 4.562, 18.921], [2.891, 2.61, 13.842], [9.271, 6.284, 22.589], [7.534, 9.124, 24.61], [7.529, 7.469, 20.997], [5.749, 4.771, 18.846], [0.495, 7.39, 20.799], [2.279, 5.036, 24.177], [7.042, 10.043, 17.876], [7.524, 2.441, 23.101], [7.828, 3.636, 17.106], [7.613, 8.71, 19.27], [9.277, 5.035, 24.179], [3.956, 7.452, 20.94], [4.294, -0.198, 20.146], [5.782, -0.227, 24.193], [2.283, 1.031, 22.613], [0.603, 3.403, 19.122], [9.279, 8.812, 22.787], [2.282, -0.227, 24.19], [9.353, 4.676, 18.932], [2.425, 0.844, 20.452], [3.864, 8.628, 19.106], [9.122, 2.054, 18.891], [6.621, 1.346, 15.215], [9.59, 9.75, 19.383], [9.539, 5.295, 16.67], [0.505, 3.654, 17.175], [4.729, 1.807, 14.467], [0.491, 4.794, 14.84], [6.617, 3.794, 12.175], [0.795, 2.963, 12.4], [2.254, 3.777, 15.806], [9.243, 6.794, 9.478], [2.27, 7.666, 16.242], [5.797, 4.118, 15.868], [7.264, 6.559, 15.779], [3.094, 5.776, 15.662], [6.98, 8.534, 16.367], [4.107, 5.548, 13.884], [3.735, 9.069, 17.195], [4.078, 4.927, 20.687], [9.024, 7.273, 18.938], [6.32, 2.901, 10.223], [7.864, 1.34, 16.899], [10.113, 9.916, 13.292], [7.757, 0.676, 13.548], [3.962, 0.769, 16.948]]}, "run_times": ["melt and quench of 2 cells with the learned potential PET-MAD, 64 runs (168 atoms): 2,908 to 5,626 s each on 4 vCPUs (AMD EPYC, Intel Xeon).", "r²SCAN relaxation, 120 runs (168 atoms): 112 to 866 s each on 16 vCPUs (AMD EPYC, Intel Xeon).", "HSE06 single point, 4 runs (168 atoms): 666 to 1,757 s each on 16 vCPUs (AMD EPYC, Intel Xeon)."]}